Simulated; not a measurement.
{"formula": "LiH", "space_group": "Fm-3m", "property": "band gap under pressure", "method": {"name": "r²SCAN, from cells of slightly less and more volume with the shape and atoms relaxed, at 0 K", "program": "dft", "known_error": "In our tests of r²SCAN on nine mostly stiff crystals without moments, the gap's dE/d ln V was on average 1.0 eV from the measured one and its dE/dP 7 meV per GPa, though a soft crystal's error per GPa can be many times that."}, "notes": ["The remaining notes are on the crystal's structure and ground state.", "The gap in r²SCAN is typically 20 to 30% too narrow, by our tests."], "caution": "Some of these results are doubtful; see the notes after them.", "structure": {"cell": {"a": 4.005}, "sites": [["Li", "4a", 0, 0, 0], ["H", "4b", 0.5, 0.5, 0.5]], "relaxed_in": "r²SCAN", "starting_structure": "a measured one, of the deuterated compound, from the Crystallography Open Database"}, "values": {"gap_slope_with_pressure_meV_per_GPa": -17.4, "gap_slope_with_log_volume_eV": 0.63, "least_direct_gap_slope_with_log_volume_eV": 0.63, "hydrostatic_bulk_modulus_GPa": 36.3}, "measured": ["The measured bulk modulus is 32.4 GPa (quoted by Abou Haibeh and Huberman, arXiv:2311.05107, 2023).", "Crystals usually soften as they warm, so a modulus that is measured at room temperature tends to lie below the true one at 0 K.", "Measured: bulk modulus 31.67 GPa (single crystal, 298 K, natural Li isotopes, adiabatic).", "Measured: bulk modulus 35.7 GPa (NaCl structure).", "Measured: bulk modulus 34.8 GPa (polycrystal, 298 K, isothermal, 7Li isotope, Born-Mayer fit, static compression)."], "ground_state": {"method": "r²SCAN", "program": "dft", "energy_above_hull_meV_per_atom": 0, "band_gap_eV": 3.63, "magnetic_order": "none"}, "notes_on_the_results": {"notes": ["With 2% less and more volume (steps of 0.02 in ln V), and the shape and atoms relaxed, the pressure changes by +0.75 and −0.70 GPa, which is a bulk modulus of 36.3 GPa.", "The r²SCAN gap changes by −13 meV when squeezed and by +12 meV when stretched, so dE/d ln V is 0.63 eV and dE/dP is −17.4 meV per GPa.", "The gap stays direct, so the least direct gap has nearly the same slope.", "A slope of under 1 eV in the volume is within the method's error, so even its sign is unsure.", "The remaining notes are on the crystal's structure and ground state.", "Its volume ends 5% smaller than in the measured structure from which it began, which is beyond the usual error."]}, "run_times": {"this_property": ["r²SCAN relaxation in a fixed cell, 3 runs (2 atoms, 13×13×13 k-mesh, 1 step): 3 to 4 s each on 4 vCPUs (AMD EPYC), summing to 11 s.", "r²SCAN single point with band energies, 3 runs (2 atoms, 8×8×8 k-mesh, bands at 52 k-points): 3 to 4 s each on 4 vCPUs (AMD EPYC), summing to 11 s.", "Together these used 88 vCPU-seconds."]}}